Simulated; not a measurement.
{"formula": "K2PbVCl8", "space_group": "P2/m", "property": "band gap", "method": {"name": "HSE06, without phonons or spin–orbit coupling, but for the values that name the coupling", "program": "dft", "known_error": "In our tests on 44 magnetic insulators of 3d metals, HSE06 missed the measured gap, mostly an edge of absorption, by 0.7 eV on average, and was usually too wide."}, "notes": ["Whether the gap is direct is judged in the zone of the magnetic cell, which is twice as large as the crystal's primitive cell and folds its bands.", "HSE06 can hold up moments and open a false gap in a compound that is really a metal, as many with one d electron or a mixed valence are.", "That is with the moments along c, and is only an estimate, since a magnet's band edges may be other states in the two methods.", "The remaining notes are on the crystal's structure and ground state.", "r²SCAN+U+rVV10 can choose the wrong magnetic order, or give one to a crystal that really has none.", "A U can give moments to a compound with one d electron that really has none, as it does the metal SrVO₃, and VO₂, whose ions really pair."], "caution": "The crystal's structure or ground state is in some doubt; see the notes after the results.", "structure": {"cell": {"a": 5.923, "b": 8.301, "c": 7.184, "beta": 88.05}, "sites": [["K", "2i", 0, 0.2634, 0], ["Pb", "1g", 0.5, 0, 0.5], ["V", "1h", 0.5, 0.5, 0.5], ["Cl", "2m", 0.2372, 0, 0.1896], ["Cl", "2n", 0.3142, 0.5, 0.2272], ["Cl", "4o", 0.2568, 0.2992, 0.6178]], "relaxed_in": "r²SCAN+U+rVV10 (U = 1 eV on V)", "starting_structure": "a calculated one from the Alexandria database"}, "values": {"band_gap_eV": 1.26, "gap_type": "indirect", "least_direct_gap_eV": 1.36, "band_gap_with_spin_orbit_eV": 1.25, "sizes_of_the_largest_moments_within_atomic_spheres_μB": {"V": 0.95}}, "ground_state": {"method": "r²SCAN+U+rVV10", "program": "dft", "energy_above_hull_meV_per_atom": 120, "band_gap_eV": 0.43, "band_gap_with_spin_orbit_eV": 0.41, "magnetic_order": "antiferromagnetic", "kind_of_order_is_decided_in_this_method": false}, "notes_on_the_results": {"notes": ["The gap with spin–orbit coupling is HSE06's, less the 0.01 eV that the coupling takes from the gap in r²SCAN+U+rVV10 on this structure.", "The coupling changes the ground state's gap by at most a third, and on average narrows its direct gaps by under a third of the least one, so the bands are taken not to be inverted by it.", "The remaining notes are on the crystal's structure and ground state.", "The magnetic order is undecided, since the lowest states are too close to rank with confidence."]}, "run_times": {"this_property": ["HSE06 single point with band energies (24 atoms, 12 k-points, bands at 7 k-points, spin-polarised): 28 s on 32 vCPUs (AMD EPYC)."]}}